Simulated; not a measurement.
{"formula": "Tl2PdCl4", "space_group": "P4/mmm", "property": "electric field gradients and quadrupole couplings", "method": {"name": "r²SCAN+rVV10", "program": "dft", "known_error": "In our tests on 74 crystals, 83 quadrupole couplings of various elements lay typically 10% from the measured ones, and within 25% four times in five, though small ones can be far off."}, "notes": ["The gradients are for atoms at rest. Vzz is the tensor's principal value of largest size. A coupling is the size of eQVzz/h, for the isotope's tabulated quadrupole moment Q (Stone, IAEA, INDC(NDS)-0833, 2021).", "Spin–orbit coupling is left out, which can move the gradients at and beside Tl. In our tests it moved some heavy elements' by next to nothing, and Bi's in Bi₂Se₃ by over half.", "We haven't compared a gradient at Tl with measurement, so the known error doesn't cover it."], "caution": "Some of these results are doubtful; see the notes after them.", "structure": {"cell": {"a": 7.081, "c": 4.136}, "sites": [["Tl", "2e", 0, 0.5, 0.5], ["Pd", "1a", 0, 0, 0], ["Cl", "4j", 0.2312, 0.2312, 0]], "relaxed_in": "r²SCAN+rVV10", "starting_structure": "a measured one from the Crystallography Open Database"}, "values": {"sites": {"Tl": {"Vzz_1e21_V_per_m2": 3.41, "asymmetry": 0.96}, "Pd": {"Vzz_1e21_V_per_m2": null}, "Cl": {"Vzz_1e21_V_per_m2": 16.1, "asymmetry": 0.1, "Vzz_axis": "at right angles to c (towards a neighbouring Pd)", "isotope": "35Cl", "quadrupole_coupling_size_MHz": 31.7, "highest_NQR_line_MHz": 15.9}}}, "ground_state": {"method": "r²SCAN+rVV10", "program": "dft", "energy_above_hull_meV_per_atom": 11, "magnetic_order": "none"}, "notes_on_the_results": {"notes": ["In 10²¹ V/m², Vzz comes out as −18.6 (asymmetry 0.00) at Pd. That isn't given as a value, since it's what is left of large parts that cancel, on which our codes have disagreed.", "Among the atoms of Cl, Vzz lies along 2 different directions.", "By Löwdin's projections, Cl's p orbital along the axis of Vzz holds 1.64 electrons, and the two across it 1.87 each on average. These counts move charge from anions to cations, so they compare only between sites with like neighbours, and to about 0.03 electron. In our tests such counts followed large changes of a gradient, but not always those of about 10%.", "Where the asymmetry is near 1, Vzz's sign and axis say little.", "The remaining notes are on the crystal's structure and ground state.", "Its volume ends 6% smaller than in the measured structure from which it began, which is beyond the usual error.", "In our tests on compounds of Rh, Ir, Pd, Pt or Au with oxygen or a halogen, so narrow a gap in r²SCAN+rVV10 was typically 45 to 65% narrower than HSE06's, which may itself be too wide."]}, "run_times": {"this_property": ["r²SCAN+rVV10 single point with electric field gradients (7 atoms, 180 k-points): 11 s on 4 vCPUs (AMD EPYC).", "r²SCAN+rVV10 single point (7 atoms, 180 k-points): 26 s on 4 vCPUs (Intel Xeon).", "Together these used 2.5 vCPU-minutes."]}}